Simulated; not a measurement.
{"formula": "ZrAuZn", "space_group": "P-62m", "property": "Mössbauer parameters", "of": {"nucleus": "197Au"}, "method": {"name": "r²SCAN", "program": "dft", "known_error": "Those of linear gold(I) were 11 to 38% too small, and those of square-planar gold(III) up to 1.9 mm/s off, most of all where the measured one is near zero."}, "notes": ["Spin–orbit coupling is left out, which can move the gradients at and beside Au. In our tests it moved some heavy elements' by next to nothing, and Bi's in Bi₂Se₃ by over half.", "The line was fitted to shifts from −1.47 to +2.45 mm/s, so one outside that range may be further off."], "structure": {"cell": {"a": 7.263, "c": 3.58}, "sites": [["Zr", "3f", 0.3952, 0, 0], ["Au", "1a", 0, 0, 0], ["Au", "2d", "1/3", "2/3", 0.5], ["Zn", "3g", 0.7311, 0, 0.5]], "relaxed_in": "r²SCAN", "starting_structure": "a calculated one from the Open Quantum Materials Database"}, "values": {"sites": {"Au1": {"isomer_shift_mm_per_s": null, "quadrupole_splitting_mm_per_s": 2.09, "Vzz_1e21_V_per_m2": 19.7, "asymmetry": 0, "Vzz_axis": "along c"}, "Au2": {"isomer_shift_mm_per_s": null, "quadrupole_splitting_mm_per_s": 2.79, "Vzz_1e21_V_per_m2": 26.3, "asymmetry": 0, "Vzz_axis": "along c"}}}, "ground_state": {"method": "r²SCAN", "program": "dft", "energy_above_hull_meV_per_atom": 9, "magnetic_order": "none"}, "notes_on_the_results": {"notes": ["The parameters are for atoms at rest. Velocities are for the γ ray of 77.3 keV. The splitting has the sign of eQVzz, for the ground level's tabulated quadrupole moment Q of +547 mb (Stone, IAEA, INDC(NDS)-0833, 2021). A site's number counts its element's sites in the structure's order.", "At Au1 the isomer shift comes out as +5.13 mm/s.", "At Au2 the isomer shift comes out as +6.06 mm/s.", "By Löwdin's projections in the DFT code, Au1's d orbitals hold 9.61 electrons, and dxy + dx²−y² − (dxz + dyz)/2 − dz² is −0.08, with z along the axis of Vzz; Au2's d orbitals hold 9.49 electrons, and dxy + dx²−y² − (dxz + dyz)/2 − dz² is 0.00, with z along the axis of Vzz. These counts move charge from anions to cations, so they compare only between sites with like neighbours, and to about 0.03 electron. A positive imbalance makes Vzz more positive, but uneven p orbitals, which aren't counted, often outweigh it.", "The isomer shift is against a source in Pt, from the density at the nucleus by a straight line that is fitted to the measured shifts of 12 sites. It misses those by nearly a fifth of their range, so the shift isn't given as a value.", "The remaining notes are on the crystal's structure and ground state.", "The crystal lies 9 meV per atom above another structure of this formula, one from Alexandria in space group P6_3/mmc."]}, "run_times": {"this_property": ["r²SCAN single point with electric field gradients (9 atoms, 3,312 k-points): 2.6 min on 4 vCPUs (Intel Xeon).", "r²SCAN single point with electric field gradients on a coarser k-mesh as a check (9 atoms, 1,458 k-points): 98 s on 4 vCPUs (Intel Xeon).", "r²SCAN single point (9 atoms, 686 k-points): 58 s on 4 vCPUs (Intel Xeon).", "Together these used 21 vCPU-minutes."]}}